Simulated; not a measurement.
{"material": "amorphous SiO₂/largely crystalline HfO₂ with an oxide layer of 75% Yb and 25% In", "family": "dipole layers between amorphous silica and largely crystalline hafnia", "design": {"dopant": "Yb", "codopant": "In", "share": 25}, "added_cations_1e14_per_cm2": {"In": 1.81, "Yb": 5.44}, "method": "Learned potentials made this structure. NEP89 quenched the two films, and PET-MAD relaxed them, and then, with every mass set to 25 u, melted the middle of the stack at 5000 K, held it at 3200 K for 4.5 ps, cooled it to 1400 K in 9 ps and then to 100 K, and relaxed it. r²SCAN in VASP at 420 eV (PAW, Γ point, dipole correction) then relaxed it for up to 12 steps, towards 0.12 eV/Å. Atoms tagged 0 stayed where the potentials put them, and those tagged 2 moved as one body. A threshold shift is the vacuum step of a blank, which is the same stack with a layer of HfO₂, less this stack's. The learned potential is poor for open 4f shells, so it melted Lu in place of Yb, and only the DFT relaxation tells the two apart. There Yb is trivalent, with its 4f electrons held in the core, so their levels are left out of the gap. Our DFT code has no PAW file of Eu, Gd or Yb with 4f in the core, so VASP calculated these cells. The undoped ones are our DFT code's.", "check_against_measurements": "This method missed its check: for six elements, differences between mean shifts were 0.32 V off, where 0.25 was allowed and predicting no change gives 0.44. That supports a large change's direction, and not its size. The other quantities are unchecked. No measured shift was compared for In. No measured shift was compared for Yb.", "limits": "There is no silicon channel, gate metal or fixed charge, and the layer was put at the interface by hand. The potentials have no explicit long-range electrostatics. PET-MAD's energies favour large dipoles more than r²SCAN's do, so it probably exaggerates differences between layers. The slab's free faces can set its gap. The melt's height is fixed by an assumed volume for each oxide, which the added thickness mostly repeats.", "note": "This is one small glass. Its step scatters from glass to glass by 0.6 to 1.2 V, depending on the layer, so only the mean of many is a prediction. A state's shares are of its weight inside VASP's PAW spheres, and another division would give other shares.", "zero_of_the_shifts": "The blank only adds HfO₂ to HfO₂, which should shift nothing, yet its vacuum step lies 0.26 ± 0.05 V from that of the stack with no layer, for an unknown cause. So the zero of these shifts is unsure by about that much, and those from the blank were mostly more negative than the measured ones. This layer's mean shift is negative from the blank and positive from the stack with no layer, so the calculation doesn't show which way it moves a threshold.", "threshold_shift_of_all_cells_V": {"mean": -0.165, "standard_error": 0.072, "cells": 125, "mean_from_the_stack_with_no_layer": 0.103}, "r2SCAN": {"vacuum_step_hafnia_less_silica_eV": -1.659, "slab_gap_eV": 3.841, "highest_filled_state_shares": {"Si": 0.01, "O": 0.88, "Hf": 0.0, "Yb": 0.11, "In": 0.0}, "lowest_empty_state_shares": {"Si": 0.01, "O": 0.34, "Hf": 0.21, "Yb": 0.06, "In": 0.37}, "threshold_shift_V": -0.173, "largest_force_left_eV_per_angstrom": 0.207, "dopants": {"In": {"effective_coordination_number": 4.94, "oxygen_bond_angstrom": 2.151, "share_of_its_oxygens_on_Si": 0.38, "share_of_its_oxygens_on_Hf": 0.75}, "Yb": {"effective_coordination_number": 5.57, "oxygen_bond_angstrom": 2.197, "share_of_its_oxygens_on_Si": 0.64, "share_of_its_oxygens_on_Hf": 0.57}}, "Si_O_Si_bridges": 35, "oxygens_on_one_Si": 26, "O_O_bonds": 0}, "structure_from_the_learned_potentials": {"cell_angstrom": [10.5, 10.5, 29.0], "elements": "Si O O O O Si O Si O O O O O O O O Si O O O O Si Si O Si Si Si Si O O O O O O O O O Si O O O Si Si O O O Si O Si Si Si Si O O Si O O O O O O O Si Si O O Si Si O Si O O Hf O O O Hf O O Hf O Hf Hf Hf O O O Hf Hf Hf O O O O O O O O O O O Hf O Hf Hf O O O Hf Hf O Hf O Hf O O O O O Hf Hf O O O O O Hf O O O O Hf Hf O Hf O O O O O O O Hf Hf Yb O Yb O O O O Yb O Yb O O O O O In In Yb Yb O", "tags": "11111001100110100000000001110111011111111100100110011011011010110000000121211111112121121212121212212222112111111121222221222111221221112222122211111111111111111111", "positions_angstrom": [[2.801, 0.199, 11.174], [5.294, 6.407, 11.514], [3.39, 8.25, 14.655], [2.858, 6.543, 12.039], [4.23, 0.002, 10.475], [8.188, 0.898, 6.831], [1.486, 5.811, 5.182], [1.537, 0.732, 15.653], [8.062, 2.353, 10.92], [5.612, 6.841, 7.178], [10.018, 4.666, 8.441], [8.469, 9.333, 10.587], [5.386, 3.024, 12.178], [2.063, 1.444, 7.802], [6.264, 8.88, 12.447], [3.98, 1.221, 5.853], [5.26, 0.381, 6.424], [0.76, 6.857, 7.497], [5.217, 0.581, 8.024], [10.128, 4.132, 5.935], [8.543, 2.496, 7.157], [6.962, 6.324, 7.977], [1.515, 7.2, 6.091], [6.756, 0.891, 6.019], [4.861, 9.972, 9.132], [1.37, 6.434, 11.322], [9.657, 1.896, 11.022], [0.873, 3.931, 12.816], [9.312, 0.175, 5.856], [2.878, 1.233, 14.979], [7.259, 4.658, 11.756], [0.546, 5.452, 12.355], [3.102, 7.544, 6.305], [0.607, 7.814, 11.213], [9.751, 0.734, 12.155], [2.601, 9.498, 12.235], [6.215, 9.308, 9.647], [6.094, 0.574, 15.48], [1.684, 10.49, 10.018], [10.269, 1.5, 9.505], [6.585, 5.6, 9.37], [1.916, 8.224, 15.364], [1.259, 4.335, 5.895], [4.125, 8.691, 8.439], [1.515, 5.729, 9.814], [7.865, 5.227, 7.111], [2.407, 1.551, 6.171], [5.382, 0.771, 14.068], [7.067, 3.083, 12.068], [0.943, 5.465, 8.318], [9.067, 4.085, 7.19], [7.728, 9.172, 9.14], [2.496, 3.8, 13.01], [0.387, 9.993, 7.721], [7.725, 8.561, 11.878], [0.382, 0.408, 14.607], [1.448, 0.438, 5.476], [0.14, 3.044, 11.658], [0.203, 3.621, 14.305], [7.754, 7.709, 8.41], [7.659, 2.658, 13.476], [8.077, 10.421, 8.176], [6.733, 5.94, 10.957], [5.109, 4.928, 15.645], [0.643, 8.482, 5.538], [5.111, 9.277, 6.099], [0.287, 9.986, 6.098], [4.492, 8.036, 6.983], [2.027, 2.975, 5.438], [0.948, 0.635, 8.722], [1.867, 4.512, 7.398], [2.836, 1.541, 11.994], [8.48, 9.697, 22.28], [7.683, 0.1, 15.508], [4.6, 9.69, 23.766], [3.484, 6.18, 19.993], [9.585, 0.967, 19.678], [5.956, 9.846, 19.213], [7.363, 7.859, 15.827], [2.551, 6.111, 17.959], [5.511, 9.854, 16.422], [5.039, 7.748, 19.605], [0.646, 0.936, 23.377], [2.286, 9.427, 18.522], [7.365, 0.948, 21.997], [9.068, 6.306, 20.063], [8.892, 8.212, 17.903], [5.897, 0.943, 23.39], [3.947, 2.086, 13.566], [3.238, 6.181, 22.286], [1.706, 6.981, 16.348], [1.791, 9.683, 23.804], [3.438, 4.208, 18.251], [4.6, 6.185, 23.768], [3.456, 2.615, 20.198], [1.792, 6.181, 23.804], [6.02, 1.891, 16.429], [7.045, 6.197, 23.818], [1.795, 2.682, 23.804], [8.651, 4.432, 17.928], [4.65, 4.441, 21.802], [0.648, 7.934, 23.381], [4.646, 0.938, 21.805], [0.647, 4.434, 23.38], [10.161, 4.131, 16.176], [8.176, 0.881, 18.161], [4.603, 2.693, 23.759], [1.136, 1.847, 16.792], [7.35, 2.766, 17.569], [9.914, 8.08, 19.631], [1.271, 7.563, 18.958], [4.758, 0.905, 19.674], [4.149, 5.874, 16.6], [2.172, 2.626, 18.394], [9.893, 0.948, 21.793], [6.275, 7.699, 17.971], [9.897, 7.942, 21.797], [4.65, 7.933, 21.808], [9.85, 9.697, 23.751], [5.897, 4.443, 23.392], [8.483, 6.197, 22.286], [5.878, 2.651, 19.15], [7.368, 7.945, 22.0], [7.046, 2.694, 23.812], [7.043, 9.694, 23.809], [8.701, 9.676, 20.219], [4.82, 4.379, 19.732], [8.837, 8.716, 13.078], [2.119, 0.933, 21.989], [9.851, 6.191, 23.759], [8.6, 2.709, 20.152], [8.481, 2.698, 22.281], [3.236, 9.684, 22.287], [3.496, 9.604, 20.16], [7.32, 9.507, 17.533], [0.534, 10.065, 19.179], [9.895, 4.445, 21.796], [2.124, 7.932, 21.996], [7.368, 4.45, 22.002], [2.12, 4.433, 21.991], [0.607, 2.435, 19.54], [9.853, 2.693, 23.753], [5.899, 7.941, 23.395], [3.236, 2.685, 22.282], [4.268, 8.176, 12.538], [9.296, 5.851, 15.782], [5.098, 7.78, 15.988], [5.355, 6.066, 14.447], [6.391, 4.604, 16.63], [4.46, 3.733, 14.783], [1.854, 9.66, 16.367], [9.006, 1.394, 14.335], [0.959, 4.555, 17.811], [9.915, 4.349, 19.637], [0.631, 8.238, 14.378], [3.708, 7.973, 18.018], [7.832, 7.047, 11.304], [8.866, 2.654, 16.143], [6.009, 5.938, 19.697], [7.753, 6.272, 17.368], [9.119, 7.616, 14.767], [0.362, 9.409, 12.485], [4.296, 4.991, 12.759], [3.242, 0.84, 18.29]]}, "structure_after_r2SCAN": {"cell_angstrom": [10.5, 10.5, 29.0], "elements": "Si O O O O Si O Si O O O O O O O O Si O O O O Si Si O Si Si Si Si O O O O O O O O O Si O O O Si Si O O O Si O Si Si Si Si O O Si O O O O O O O Si Si O O Si Si O Si O O Hf O O O Hf O O Hf O Hf Hf Hf O O O Hf Hf Hf O O O O O O O O O O O Hf O Hf Hf O O O Hf Hf O Hf O Hf O O O O O Hf Hf O O O O O Hf O O O O Hf Hf O Hf O O O O O O O Hf Hf Yb O Yb O O O O Yb O Yb O O O O O In In Yb Yb O", "tags": "11111001100110100000000001110111011111111100100110011011011010110000000121211111112121121212121212212222112111111121222221222111221221112222122211111111111111111111", "positions_angstrom": [[2.759, 0.131, 11.137], [5.325, 6.4, 11.392], [3.53, 7.951, 14.391], [2.923, 6.443, 11.944], [4.213, -0.055, 10.488], [8.188, 0.898, 6.831], [1.486, 5.811, 5.182], [1.587, 0.38, 15.408], [8.09, 2.385, 10.773], [5.612, 6.841, 7.178], [10.018, 4.666, 8.441], [8.494, 9.235, 10.565], [5.38, 2.774, 11.997], [2.063, 1.444, 7.802], [6.317, 8.77, 12.404], [3.98, 1.221, 5.853], [5.26, 0.381, 6.424], [0.76, 6.857, 7.497], [5.217, 0.581, 8.024], [10.128, 4.132, 5.935], [8.543, 2.496, 7.157], [6.962, 6.324, 7.977], [1.515, 7.2, 6.091], [6.756, 0.891, 6.019], [4.861, 9.972, 9.132], [1.421, 6.34, 11.285], [9.672, 1.909, 10.902], [0.987, 3.818, 12.672], [9.312, 0.175, 5.856], [2.906, 0.961, 14.755], [7.072, 4.56, 11.804], [0.605, 5.363, 12.336], [3.102, 7.544, 6.305], [0.624, 7.696, 11.12], [9.756, 0.707, 11.988], [2.581, 9.414, 12.171], [6.223, 9.324, 9.643], [6.118, 0.286, 15.252], [1.637, 10.416, 9.998], [10.262, 1.517, 9.402], [6.668, 5.546, 9.358], [2.039, 7.883, 15.06], [1.259, 4.335, 5.895], [4.125, 8.691, 8.439], [1.57, 5.635, 9.792], [7.865, 5.227, 7.111], [2.407, 1.551, 6.171], [5.38, 0.556, 13.866], [7.043, 2.935, 11.962], [0.943, 5.465, 8.318], [9.067, 4.085, 7.19], [7.734, 9.167, 9.127], [2.613, 3.736, 12.832], [0.387, 9.993, 7.721], [7.783, 8.458, 11.862], [0.407, 0.088, 14.375], [1.448, 0.438, 5.476], [0.21, 3.019, 11.486], [0.36, 3.36, 14.125], [7.754, 7.709, 8.41], [7.66, 2.438, 13.336], [8.077, 10.421, 8.176], [6.78, 5.879, 10.94], [5.268, 4.596, 15.462], [0.643, 8.482, 5.538], [5.111, 9.277, 6.099], [0.287, 9.986, 6.098], [4.492, 8.036, 6.983], [2.027, 2.975, 5.438], [0.948, 0.635, 8.722], [1.867, 4.512, 7.398], [2.728, 1.481, 11.918], [8.657, 9.319, 21.898], [7.712, -0.18, 15.247], [4.776, 9.312, 23.384], [3.627, 5.806, 19.648], [9.771, 0.585, 19.312], [6.109, 9.514, 18.88], [7.487, 7.589, 15.55], [2.681, 5.753, 17.633], [5.584, 9.517, 16.15], [5.168, 7.42, 19.257], [0.822, 0.558, 22.995], [2.448, 9.074, 18.187], [7.542, 0.57, 21.614], [9.223, 5.953, 19.689], [9.064, 7.896, 17.557], [6.074, 0.565, 23.008], [3.982, 1.913, 13.416], [3.414, 5.803, 21.904], [1.874, 6.607, 16.016], [1.967, 9.305, 23.422], [3.556, 3.829, 17.898], [4.776, 5.807, 23.385], [3.604, 2.256, 19.84], [1.969, 5.803, 23.422], [6.102, 1.548, 16.277], [7.222, 5.819, 23.436], [1.972, 2.304, 23.421], [8.781, 4.073, 17.656], [4.826, 4.063, 21.42], [0.825, 7.556, 22.999], [4.823, 0.56, 21.423], [0.824, 4.056, 22.998], [10.246, 3.824, 15.93], [8.364, 0.499, 17.824], [4.78, 2.315, 23.377], [1.181, 1.424, 16.596], [7.524, 2.391, 17.337], [10.083, 7.733, 19.262], [1.432, 7.205, 18.612], [4.92, 0.555, 19.31], [4.337, 5.573, 16.404], [2.313, 2.244, 18.084], [10.069, 0.57, 21.411], [6.429, 7.39, 17.68], [10.074, 7.564, 21.415], [4.827, 7.555, 21.426], [10.027, 9.319, 23.369], [6.073, 4.065, 23.01], [8.66, 5.819, 21.903], [6.031, 2.297, 18.895], [7.545, 7.567, 21.618], [7.222, 2.316, 23.43], [7.219, 9.316, 23.427], [8.874, 9.309, 19.866], [4.958, 4.022, 19.349], [8.896, 8.683, 13.042], [2.296, 0.555, 21.607], [10.028, 5.813, 23.376], [8.763, 2.323, 19.773], [8.658, 2.32, 21.899], [3.412, 9.306, 21.905], [3.664, 9.232, 19.813], [7.472, 9.176, 17.172], [0.7, 9.675, 18.869], [10.071, 4.067, 21.414], [2.3, 7.554, 21.614], [7.544, 4.072, 21.619], [2.296, 4.055, 21.608], [0.776, 2.068, 19.251], [10.03, 2.315, 23.371], [6.075, 7.563, 23.012], [3.412, 2.307, 21.9], [4.292, 8.126, 12.291], [9.389, 5.535, 15.54], [5.255, 7.453, 15.692], [5.557, 5.716, 14.274], [6.526, 4.224, 16.449], [4.517, 3.45, 14.636], [1.955, 9.305, 16.071], [9.021, 1.101, 14.094], [1.083, 4.211, 17.523], [10.1, 3.976, 19.293], [0.756, 7.94, 14.086], [3.847, 7.643, 17.697], [7.927, 6.911, 11.365], [8.98, 2.328, 15.882], [6.133, 5.583, 19.315], [7.873, 5.932, 17.153], [9.275, 7.314, 14.54], [0.357, 9.334, 12.312], [4.419, 4.853, 12.562], [3.384, 0.473, 17.966]]}, "run_times": ["melt and quench of 2 cells with the learned potential PET-MAD, 64 runs (164 atoms): 4,088 to 6,541 s each on 4 vCPUs (AMD EPYC).", "r²SCAN relaxation in VASP, 127 runs (164 atoms): 902 to 9,894 s each on 16 vCPUs (AMD EPYC, Intel Xeon).", "HSE06 single point in VASP, 4 runs (164 atoms): 1,234 to 2,274 s each on 16 vCPUs (AMD EPYC).", "r²SCAN relaxation in VASP, with no result as it passed its time limit: 24,004 s on 16 vCPUs (AMD EPYC)."]}